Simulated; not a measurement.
{"formula": "CCl3F", "space_group": "Pbca", "property": "electric field gradients and quadrupole couplings", "method": {"name": "r²SCAN+rVV10", "program": "dft", "known_error": "In our tests on 74 crystals, 83 quadrupole couplings of various elements lay typically 10% from the measured ones, and within 25% four times in five, though small ones can be far off."}, "notes": ["The gradients are for atoms at rest. Vzz is the tensor's principal value of largest size. A coupling is the size of eQVzz/h, for the isotope's tabulated quadrupole moment Q (Stone, IAEA, INDC(NDS)-0833, 2021). A site's number counts its element's sites in the structure's order.", "The remaining notes are on the crystal's structure and ground state.", "In a crystal of molecules, the gap in r²SCAN+rVV10 was typically 35 to 45% narrower than by G₀W₀ in our tests."], "values": {"sites": {"C": {"Vzz_1e21_V_per_m2": 1.1, "asymmetry": 0.06}, "Cl1": {"Vzz_1e21_V_per_m2": 40.0, "asymmetry": 0.01, "Vzz_axis": "towards a neighbouring C", "isotope": "35Cl", "quadrupole_coupling_size_MHz": 79.0, "highest_NQR_line_MHz": 39.5}, "Cl2": {"Vzz_1e21_V_per_m2": 39.6, "asymmetry": 0.01, "Vzz_axis": "towards a neighbouring C", "isotope": "35Cl", "quadrupole_coupling_size_MHz": 78.2, "highest_NQR_line_MHz": 39.1}, "Cl3": {"Vzz_1e21_V_per_m2": 39.8, "asymmetry": 0.01, "Vzz_axis": "towards a neighbouring C", "isotope": "35Cl", "quadrupole_coupling_size_MHz": 78.6, "highest_NQR_line_MHz": 39.3}, "F": {"Vzz_1e21_V_per_m2": 29.4, "asymmetry": 0.01}}}, "structure": {"cell": {"a": 5.91, "b": 9.607, "c": 14.97}, "sites": [["C", "8c", 0.1069, 0.0838, 0.1436], ["Cl", "8c", 0.0274, 0.0754, 0.8307], ["Cl", "8c", 0.0624, 0.6842, 0.4298], ["Cl", "8c", 0.1241, 0.5542, 0.0957], ["F", "8c", 0.1353, 0.156, 0.2194]], "relaxed_in": "r²SCAN+rVV10", "starting_structure": "a calculated one from the Materials Project"}, "ground_state": {"method": "r²SCAN+rVV10", "program": "dft", "energy_above_hull_meV_per_atom": 20, "magnetic_order": "none"}, "notes_on_the_results": {"notes": ["By Löwdin's projections, Cl1's p orbital along the axis of Vzz holds 1.22 electrons, and the two across it 1.94 each on average; Cl2's p orbital along the axis of Vzz holds 1.22 electrons, and the two across it 1.94 each on average; Cl3's p orbital along the axis of Vzz holds 1.22 electrons, and the two across it 1.94 each on average. These counts move charge from anions to cations, so they compare only between sites with like neighbours, and to about 0.03 electron. In our tests such counts followed large changes of a gradient, but not always those of about 10%."]}, "run_times": {"this_property": ["r²SCAN+rVV10 single point with electric field gradients (40 atoms, 48 k-points): 25 s on 16 vCPUs (Intel Xeon).", "r²SCAN+rVV10 single point (40 atoms, 48 k-points): 17 s on 16 vCPUs (AMD EPYC).", "Together these used 11 vCPU-minutes."]}}